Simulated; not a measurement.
{"property": "capture of carriers at a defect's level", "host": "bixbyite In₂O₃", "formula": "In2O3", "space_group": "Ia-3", "defect": "an interstitial N", "symbol": "N_i", "level": "(+4/+3)", "method": "Every value is calculated by DFT, and not measured, in our plane-wave PAW DFT code. Each is under its method's name: the screened hybrid HSE06; DD-r²SCAN, which is r²SCAN with a share of 1/ε∞ = 0.232 of unscreened exact exchange; the middle-range hybrid HISS; or plain r²SCAN, whose gap is too narrow. The cell has 160 sites, on r²SCAN's lattice, with one mean-value k-point and smooth cutoffs centred on 510 eV (HSE06 and HISS) and 540 eV (DD-r²SCAN and r²SCAN). Each charge's start came from a search of many sites, shapes and spins in r²SCAN and HSE06. HSE06 relaxed those starts. To find two states that a downhill path joins, one charge's structure is then given the other charge and relaxed. Each method relaxed both states at those spins, and followed each along the line through the minima, with closed shells kept unpolarised. Lower electronic states were searched for at both minima's structures, and not at the other points. The points take a looser SCF tolerance than the default, which moved a test's energy by under 0.2 meV. Where the carrier leaves its orbital on the defect, the difference of the two curves is extended as a straight line. Levels have Kumagai and Oba's correction (Phys. Rev. B 89, 195205), and count from that method's own band edges. The ions beyond the cell are added, as a second vibration that a point charge displaces, to the relaxation energies, Huang–Rhys factors, light, barriers and cross-sections. Cross-sections follow Alkauskas, Yan and Van de Walle (Phys. Rev. B 90, 075202), on each method's anharmonic curves. All take HSE06's electron–phonon coupling with the bands within 26 meV of the edge, uncorrected for the cell's charge, and a point charge's Sommerfeld factor at HSE06's harmonic mean mass. That analysis is by our own code. There is no spin–orbit coupling, dispersion term, vibrational entropy or narrowing of the gap by vibrations.", "lab_check": {"result": "This kind missed most of the marks that were set before it was compared with measurements. Only its levels passed. The figures are HSE06's, mostly for Si, Ge and GaN, and no gate oxide or silicon nitride was checked.", "levels": "Passed in HSE06 and DD-r²SCAN, and missed in the other two. 55 of 57 were found, and missed by 0.13 eV on average (10% of the gap), and by up to 0.67. DD-r²SCAN's missed by 0.13, HISS's by 0.18 and r²SCAN's by 0.28. Differences within a host missed by 0.14 eV, which is 90% of their mean size, though those over 0.2 eV had the right sign in 93% of pairs. The only three in oxides (Ga₂O₃ and ZnO) were all about 0.4 eV too shallow (34 to 71% of their depth). HSE06's gaps of GaN and AlN are 8% too narrow, and the other hybrids' 5 to 16% too wide. Oxides' gaps may be further off.", "relaxation_energies": "Missed. 20 were too large by 0.17 eV on average (53% of the measured mean), as an offset and not a factor, and the other hybrids' were larger still. In GaN about 0.07 eV of that comes from how the measured ones are defined. Changes within a host were good to 28%, and those over 0.1 eV had the right sign in 96% of pairs. Ten phonon energies were 37% too low, largely as they leave out the ions beyond the cell.", "light": "Missed. All 16 energies were too low, by 0.45 eV on average (17%; DD-r²SCAN's missed by 12% and HISS's by 11%) and by up to 1.3 in ZnO, though changes over 0.2 eV within a host all had the right sign. Ten widths in GaN were within 11% on average, but their order was unreliable.", "cross_sections": "Missed badly. 30 of 44 got a value. The 16 that release under three times their relaxation energy were off by a median factor of 10, and by up to 10⁵. The other 14 were off by a median factor of about 6,000, and by up to 10¹⁰ or more, nearly all too low, as were all 7 at attractive centres.", "barriers": "Missed. The cross-sections' own had a value for only 11, which missed by 0.02 eV on average, or as much as their size. Of the 16 classical barriers on the curves, 8 were under 0.1 eV, and the rest were 0.12 to 2.3 eV. So a high barrier or a small cross-section here doesn't show that the real capture is slow."}, "known_error": "A random sample, of 69 levels of 25 defects, was repeated in HSE06 in a cell about twice as large, at one k-point. In gaps over 2 eV the levels moved by 0.3% of the gap on average, the relaxation energies by 1.5% of their mean and the barriers by 5% of theirs. In narrower gaps those were 1.3%, 7% and 27%, the last mostly in a few cases. Cross-sections typically moved under twofold, but at worst by over 10⁵ (in Ge). By the later, fuller set of those repeats, about one in nine distances between the minima, and one in seven Huang–Rhys factors, moved by 10% or more. Searching 26 crossings in all coordinates changed their barriers by about 20% of their mean, and lowered 5 by over 0.1 eV. In a small cell, VASP's HSE06 repeated 172 sums of the two relaxation energies to 0.3% of their mean in the wider gaps, and to 0.5% in the narrower. In one more it ended in another electronic state, and was 55% higher. A barrier that rests on an extended curve is rough. Searching 47 defects again, with three times the random moves, found a state that was over 0.1 eV lower at 5 of their 154 stable charges (3%), all in oxides.", "definitions": "Q is the mass-weighted distance along the straight line from the higher charge's minimum (x = 0) to the lower's (x = 1). A charge's relaxation energy is its energy at the other's structure above its own minimum. Its phonon energy is from the cell's curvature along Q about that minimum, and its Huang–Rhys factor counts the phonons in its relaxation. A barrier on the curves is the least classical energy at which the two states meet, with the carrier at its band's edge. Tunnelling or a crossing off the line can make a real activation energy far lower, and a repulsive centre's field adds to it. Marcus's is (released − λ)²/4λ, for the mean relaxation energy λ, where the two are within twofold. A capture is inverted if it releases more than the final charge's relaxation energy. Light's energies are vertical ones, between the level and that band's edge. They're given where they lie in the gap and both charges keep the carrier on the defect, and don't show that it glows. A width is at half height, for a Gaussian. It takes one vibration along the line for all those in the cell, and so is narrower than they would give wherever soft and stiff ones both take part. A cross-section is for direct capture by many phonons alone, into one final structure, and is the coefficient over √(3kT/m), with the density-of-states mass. It leaves out capture through excited or hydrogen-like states, other vibrations, Auger capture and light, so a real one can be far larger. The carrier is taken to be in its band, though many oxides trap holes by themselves. A host's atom between the sites, with an empty site beside it, has sometimes just swung aside by about 1 Å, with its bonds whole. A small v is a vacancy.", "notes_with_values_in_HSE06_unless_they_name_another_method": ["In this host HSE06 traps a hole with no defect, about 0.12 eV from its band's edge. So a defect binds one only by as much as its level is deeper than that.", "Some of these results are doubtful; see the notes after them."], "band_gap_eV": {"HSE06": 2.6, "DD-r²SCAN": 3.52, "HISS": 3.55, "r²SCAN": 1.67}, "level_above_valence_band_eV": {"HSE06": 0.39, "DD-r²SCAN": 0.84, "HISS": 0.9, "r²SCAN": -0.4}, "distance_between_the_minima_u½Å": {"HSE06": 3.27, "DD-r²SCAN": 3.23, "HISS": 3.31, "r²SCAN": 3.11}, "longest_move_of_an_atom_Å": {"HSE06": 0.27, "DD-r²SCAN": 0.27, "HISS": 0.28, "r²SCAN": 0.26}, "part_of_each_relaxation_energy_from_ions_beyond_the_cell_eV": 0.22, "states": [{"charge": 4, "net_spin_μB": 1, "structure_in_HSE06": "One N lies between the sites, with 3 O at 1.30 to 1.31 Å. Of the host's other atoms, these have drawn apart: In–O from 2.21 to 3.44 Å.", "relaxation_is_a_rough_one_from_an_extended_curve_in": "HSE06 and r²SCAN", "relaxation_energy_eV": {"HSE06": 1.55, "DD-r²SCAN": 1.58, "HISS": 1.73, "r²SCAN": 1.26}, "phonon_energy_meV": {"HSE06": 31, "DD-r²SCAN": 32, "HISS": 32, "r²SCAN": 30}, "Huang_Rhys_factor": {"HSE06": 46.0, "DD-r²SCAN": 45.0, "HISS": 50.0, "r²SCAN": 38.0}}, {"charge": 3, "net_spin_μB": 0, "structure_in_HSE06": "One N lies between the sites, with 3 O at 1.38 to 1.39 Å. One O lies between the sites, with 1 N at 1.39 Å, 3 In at 2.16 to 2.80 Å and 3 O at 2.23 to 2.76 Å. A 4-fold site of O is empty, 2.17 Å from the N and 1.07 Å from the O. Those two atoms are 1.39 Å apart.", "relaxation_energy_eV": {"HSE06": 1.79, "DD-r²SCAN": 1.93, "HISS": 2.03, "r²SCAN": 1.54}, "phonon_energy_meV": {"HSE06": 40, "DD-r²SCAN": 41, "HISS": 41, "r²SCAN": 38}, "Huang_Rhys_factor": {"HSE06": 43.0, "DD-r²SCAN": 45.0, "HISS": 47.0, "r²SCAN": 37.0}}], "electron_capture": {"reaction": "N_i(+4) + e⁻ → N_i(+3)", "centre": "attractive", "energy_released_eV": {"HSE06": 2.21, "DD-r²SCAN": 2.67, "HISS": 2.65, "r²SCAN": 2.07}, "barrier_rests_on_an_extended_curve_in": "HSE06 and r²SCAN", "barrier_on_the_curves_eV": {"HSE06": 0.03, "HISS": 0.06, "r²SCAN": 0.03}, "Marcus's_barrier_eV": {"HSE06": 0.04, "DD-r²SCAN": 0.12, "HISS": 0.08, "r²SCAN": 0.08}, "emitted_light_eV": {"HSE06": 0.42, "DD-r²SCAN": 0.74, "HISS": 0.62, "r²SCAN": 0.53}, "its_width_at_0_K_eV": {"DD-r²SCAN": 0.58}, "doubts_on_the_cross_section": "In HSE06, HISS and r²SCAN the curves cross close to the minimum at which the coupling was taken, where a coupling that is linear in the move vanishes, so the cross-section may be off tenfold or more, mostly by being too small. A value over 2.0e-13 cm² passes what s-wave scattering allows at 300 K, so it only shows that the capture is very fast.", "direct_multiphonon_cross_section_at_300_K_cm²": {"HSE06": 2.1e-13, "DD-r²SCAN": 6.7e-14, "HISS": 1.5e-13, "r²SCAN": 2.1e-13}, "its_range_among_the_hybrids_in_decades": 0.5, "in_HSE06": {"coupling_eV_per_u½Å": 0.28, "coupling_taken_at": "N_i(+4)", "Sommerfeld_factor_at_300_K": 29.0, "coefficient_at_300_K_cm³_per_s": 5.3e-06, "cross_section_cm²": {"150 K": 2.7e-13, "450 K": 1.8e-13}, "its_activation_energy_near_300_K_eV": -0.01}}, "hole_capture": {"reaction": "N_i(+3) + h⁺ → N_i(+4)", "centre": "repulsive", "energy_released_eV": {"HSE06": 0.39, "DD-r²SCAN": 0.84, "HISS": 0.9, "r²SCAN": -0.4}, "barrier_rests_on_an_extended_curve_in": "DD-r²SCAN", "Marcus's_barrier_eV": {"HSE06": 0.24, "DD-r²SCAN": 0.12, "HISS": 0.13, "r²SCAN": 0.58}, "absorbed_light_that_frees_the_carrier_eV": {"HSE06": 2.18, "DD-r²SCAN": 2.78, "HISS": 2.93, "r²SCAN": 1.14}, "doubts_on_the_cross_section": "The coupling along the line is very weak, as it is where symmetry forbids it, so other vibrations, or a band just past the edge, may carry the capture. A point charge overstates the repulsion of so heavy or weakly screened a carrier.", "direct_multiphonon_cross_section_at_300_K_cm²": {"HSE06": "under 1e-24", "DD-r²SCAN": "under 1e-24", "HISS": "under 1e-24", "r²SCAN": "under 1e-24"}, "in_HSE06": {"coupling_eV_per_u½Å": 0.0037, "coupling_taken_at": "N_i(+4)", "Sommerfeld_factor_at_300_K": 6.1e-14}}, "agreement_between_methods": {"the_level_lies": {"in the gap's lower half": "HSE06, DD-r²SCAN and HISS", "outside the gap": "r²SCAN"}, "the_lower_barrier_on_the_curves_is": {"the electron's": "HSE06, HISS and r²SCAN", "neither, within 0.05 eV or both too high": "DD-r²SCAN"}, "the_electron's_capture_is": {"inverted": "HSE06, DD-r²SCAN, HISS and r²SCAN"}, "the_hole's_capture_is": {"not inverted": "HSE06, DD-r²SCAN, HISS and r²SCAN"}, "range_of_λ_among_the_hybrids_as_percent_of_its_mean": 12}, "atoms_in_HSE06": {"orbital_that_takes_the_carrier": "By Löwdin's projections at x = 0.5 and one k-point, which can make like atoms differ, it has 40% on N1 (mostly p), 18% on O2 (mostly p), 10% on O1 (mostly p) and 10% on O3 (mostly p), and 2% on the half of the atoms that is furthest from the defect.", "bonds_and_near_distances_that_change_most_Å_from_+4_to_+3": ["In4–N1 2.910 → 2.615", "In5–O3 2.475 → 2.336", "O1–In6 2.461 → 2.340", "In2–O2 2.288 → 2.179", "In7–O4 2.250 → 2.142", "N1–O2 1.308 → 1.392"], "columns": "atom | place at x = 0, in Å from the defect's middle | move to x = 1, in Å | moments at x = 0 and 1, in μB | Bader charges likewise", "nearest_atoms": ["N1 | 0.00 0.00 0.00 | -0.09 0.10 0.23 | 0.44 0.00 | 0.69 0.42", "O1 | -0.95 -0.60 -0.66 | -0.04 0.04 0.07 | 0.14 0.00 | -0.76 -0.88", "O2 | 0.81 -0.76 0.70 | 0.10 -0.05 -0.13 | 0.18 0.00 | -0.73 -0.86", "O3 | 0.56 0.98 -0.66 | -0.06 0.07 0.07 | 0.13 0.00 | -0.77 -0.88", "In1 | -0.22 0.24 -2.68 | 0.02 -0.02 0.16 | 0.01 0.00 | 1.96 1.97", "O4 | -1.62 1.44 1.61 | -0.12 0.07 0.08 | 0.02 0.00 | -1.29 -1.29", "In2 | 2.61 0.65 0.69 | -0.06 -0.03 -0.04 | 0.00 0.00 | 1.95 1.97", "In3 | -0.38 -2.66 0.75 | 0.06 0.08 -0.07 | 0.01 0.00 | 1.96 1.97", "O5 | 1.19 1.65 1.96 | -0.02 0.02 0.03 | 0.00 0.00 | -1.29 -1.29", "In4 | -0.30 0.27 2.88 | -0.03 0.02 -0.05 | 0.01 0.00 | 1.95 1.96", "In5 | -0.22 2.88 0.73 | -0.03 -0.04 -0.01 | 0.01 0.00 | 1.97 1.98", "In6 | -2.90 -0.04 0.74 | 0.04 0.00 -0.02 | 0.01 0.00 | 1.97 1.98", "In7 | -2.44 2.81 3.20 | -0.03 0.02 0.02 | 0.00 0.00 | 1.98 1.98"]}, "curves_in_HSE06": {"columns": "x | Q in u½Å | the cell's energy in eV above its own minimum, of N_i(+4) | of N_i(+3). Brackets mark a point that the curve leaves out, as one charge's electrons are changing their state there or before it, and a dash one that wasn't obtained.", "points": ["-1.71 | -5.61 | 2.604 | –", "-1.19 | -3.90 | 1.361 | (3.687)", "-0.73 | -2.39 | 0.564 | (2.990)", "-0.33 | -1.07 | 0.125 | (2.275)", "0.00 | 0.00 | 0.000 | 1.570", "0.25 | 0.82 | 0.080 | 0.983", "0.50 | 1.64 | 0.327 | 0.469", "0.75 | 2.46 | 0.733 | 0.123", "1.00 | 3.27 | (1.216) | 0.000", "1.27 | 4.16 | (1.443) | 0.149", "1.54 | 5.04 | – | 0.599", "1.83 | 5.98 | – | 1.391", "2.14 | 7.00 | – | 2.584"]}, "host_crystal": {"primitive_cell_Å": ["5.0785 5.0785 5.0785", "5.0785 -5.0785 -5.0785", "-5.0785 5.0785 -5.0785"], "supercell_matrix": [[-1, 1, 0], [-1, -1, -2], [-1, -2, -1]], "nearest_image_Å": 14.4, "means_over_directions_in_r²SCAN": {"optical_permittivity": 4.31, "static_permittivity": 10.5, "mean_longitudinal_optical_phonon_meV": 70}, "masses_of_one_band_and_valley_in_HSE06": {"electron": {"density_of_states": 0.22, "harmonic_mean": 0.22}, "hole": {"density_of_states": 5.0, "harmonic_mean": 4.4}}}, "notes_on_the_results": {"notes_with_values_in_HSE06_unless_they_name_another_method": ["The search for starts, in HSE06 or r²SCAN, met a state well under its own lowest N_i(+4), at this charge or another, in which the host had rearranged further or another defect had formed. That state wasn't taken as a start.", "This N_i(+3) lies 0.16 eV above the lowest that was found at that charge, and so is metastable. The level between the two charges' lowest states is at 0.23 eV from the valence band's edge.", "In DD-r²SCAN and r²SCAN the curves leave out one or more points at or between the minima, from where the energy or slope breaks from their trend, so barriers beyond that are less sure.", "In r²SCAN the level lies outside the gap, so one of the two charges would give up its carrier to a band.", "With no defect, this host traps two holes in HSE06 as an O–O bond, and this level is little deeper than that, if at all. "]}, "run_times": ["HSE06 relaxation and search for lower electronic states in our DFT code, 4 runs (161 atoms): 23 to 49 s each on one H100.", "HSE06 in our DFT code: both charges' relaxations, the points of both curves, and the searches for lower electronic states (161 atoms): 211 s on one H100.", "HSE06 relaxation of the perfect supercell, and band edges in the primitive cell, in our DFT code (160 atoms): 18 s on one H200.", "HSE06 electron–phonon couplings with the band edges in our DFT code (161 atoms): 218 s on one H100.", "DD-r²SCAN in our DFT code: both charges' relaxations, the points of both curves, and the searches for lower electronic states (161 atoms): 316 s on one H100.", "DD-r²SCAN relaxation of the perfect supercell, and band edges in the primitive cell, in our DFT code (160 atoms): 17 s on one H100.", "HISS in our DFT code: both charges' relaxations, the points of both curves, and the searches for lower electronic states (161 atoms): 256 s on one H100.", "HISS relaxation of the perfect supercell, and band edges in the primitive cell, in our DFT code (160 atoms): 38 s on one H200.", "r²SCAN in our DFT code: both charges' relaxations, the points of both curves, and the searches for lower electronic states (161 atoms): 1,101 s on 32 vCPUs (AMD EPYC 9755).", "r²SCAN relaxation of the perfect supercell, and band edges in the primitive cell, in our DFT code (160 atoms): 28 s on 32 vCPUs (AMD EPYC)."]}